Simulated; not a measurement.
{"formula": "Pd15GaBi4", "space_group": "P4/mmm", "property": "Bader charges", "method": {"name": "r²SCAN, with Bader's analysis of the density", "program": "our DFT code", "known_error": "In our tests on over 100 crystals, our DFT code's and VASP's mean charges of an element differed by 0.01 e in the median, and by about 0.3 e at most, in perchlorates, where our DFT code's match a calculation with all the electrons."}, "notes": ["Sites are numbered by element in the order of the structure's list, and are given only where an element's atoms differ by 0.05 e or more.", "A Bader charge is not an oxidation state: in a salt it's usually smaller, and in an alloy it also counts how the atoms share the space.", "Our own script averages the atoms' charges, and gives any maximum of the density on a bond between two like atoms of a non-metal or metalloid to those atoms.", "Electrons between the atoms, as in an electride, count as an atom's unless the density has a maximum there.", "The values leave out spin–orbit coupling."], "values": {"mean_charges_e": {"Pd": -0.22, "Ga": 0.65, "Bi": 0.67}, "charges_of_unlike_sites_e": {"Pd1": -0.18, "Pd2": -0.22, "Pd3": -0.23, "Pd4": -0.22, "Pd5": -0.24, "Pd6": -0.21}, "mean_basin_volumes_Å3": {"Pd": 16.5, "Ga": 12.4, "Bi": 18.7}}, "structure": {"cell": {"a": 4.079, "c": 20.103}, "sites": [["Pd", "1a", 0, 0, 0], ["Pd", "2e", 0, 0.5, 0.5], ["Pd", "2g", 0, 0, 0.1949], ["Pd", "2g", 0, 0, 0.3978], ["Pd", "4i", 0, 0.5, 0.0898], ["Pd", "4i", 0, 0.5, 0.2955], ["Ga", "1c", 0.5, 0.5, 0], ["Bi", "2h", 0.5, 0.5, 0.1899], ["Bi", "2h", 0.5, 0.5, 0.3969]], "relaxed_in": "r²SCAN", "starting_structure": "a calculated one from the Alexandria database"}, "ground_state": {"method": "r²SCAN", "program": "our DFT code", "energy_above_hull_meV_per_atom": 20, "magnetic_order": "none"}, "run_times": {"this_property": ["Our DFT code, r²SCAN single point with Bader charges (20 atoms, 676 k-points): 55 s on 16 vCPUs (Intel Xeon)."]}}